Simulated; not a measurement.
{"formula": "AuInSn", "space_group": "Pnma", "property": "electric field gradients and quadrupole couplings", "method": {"name": "r²SCAN", "program": "dft", "known_error": "In our tests on 74 crystals, 83 quadrupole couplings of various elements lay typically 10% from the measured ones, and within 25% four times in five, though small ones can be far off."}, "notes": ["Spin–orbit coupling is left out, which can move the gradients at and beside Au, In and Sn. In our tests it moved some heavy elements' by next to nothing, and Bi's in Bi₂Se₃ by over half.", "The remaining notes are on the crystal's structure and ground state.", "r²SCAN puts grey tin, the reference for Sn, about 0.1 eV per atom too far below white tin, the metal (against the real difference in Mehl et al., arXiv:2010.07168). So a metal's formation energy can be about 0.1 eV too high for each Sn atom, as our fit to measured intermetallics also finds, with a wide scatter. That changes its energy above the hull only where elemental Sn is a competing phase."], "caution": "Some of these results are doubtful; see the notes after them.", "structure": {"cell": {"a": 9.474, "b": 4.672, "c": 6.607}, "sites": [["Au", "4c", 0.1231, 0.25, 0.2434], ["In", "4c", 0.3795, 0.25, 0.9977], ["Sn", "4c", 0.3688, 0.25, 0.4933]], "relaxed_in": "r²SCAN", "starting_structure": "a calculated one from the Alexandria database"}, "values": {"sites": null}, "ground_state": {"method": "r²SCAN", "program": "dft", "energy_above_hull_meV_per_atom": 17, "magnetic_order": "none"}, "notes_on_the_results": {"notes": ["The gradients are for atoms at rest. Vzz is the tensor's principal value of largest size, in 10²¹ V/m², and η its asymmetry. C_Q is the size of eQVzz/h, for ¹⁹⁷Au, which has spin 3/2 and Q = +547 mb (Stone, IAEA, INDC(NDS)-0833, 2021). None is given as a value, since a gradient at Au didn't settle.", "The gradient at Au didn't settle, since its Vzz of about +1.43 changes by 0.82 on a coarser mesh of k-points.", "Vzz at other sites: In +2.13, Sn +1.42 (with η = 0.89, so of unsure sign).", "At another element's site that isn't called unsure, a coarser mesh of k-points may change the gradient by up to a quarter, or by 0.04 × 10²¹ V/m² where it is small."]}, "run_times": {"this_property": ["r²SCAN single point with electric field gradients, 2 runs (12 atoms, 800 eV cutoff): 24 s (630 k-points) and 51 s (320 k-points) on 16 vCPUs."]}}